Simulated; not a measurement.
{"formula": "WAl12", "space_group": "Im-3", "property": "plasma frequency and Fermi velocity", "method": {"name": "r²SCAN", "program": "The DFT code and BoltzTraP2 26.3.1", "known_error": "In our tests on 28 metals, its plasma frequencies missed the measured ones by 13% in the median and were mostly too high, most of all in the magnets Fe and FeSn, at 1.7 and 2.6 times the measured."}, "notes": ["BoltzTraP2 interpolated the bands from 396 irreducible k-points. The sums over the Fermi surface are at 300 K, without spin–orbit coupling. The plasma frequency is Drude's, unscreened. All electrons are taken to have one mean free path λ, which isn't calculated. Correlations that make electrons heavier are left out."], "structure": {"cell": {"a": 7.539}, "sites": [["W", "2a", 0, 0, 0], ["Al", "24g", 0, 0.1869, 0.3075]], "relaxed_in": "r²SCAN", "starting_structure": "a calculated one from the Materials Project"}, "values": {"plasma_frequency_eV": 3.57, "rms_fermi_velocity_1e5_m_per_s": 5.56, "resistivity_times_mean_free_path_1e-16_ohm_m2": 23.5}, "ground_state": {"method": "r²SCAN", "program": "dft", "energy_above_hull_meV_per_atom": 17, "magnetic_order": "none"}, "run_times": {"this_property": ["r²SCAN single point with band energies, 2 runs (13 atoms, 6×6×6 k-mesh): 4 s (bands at 24 k-points) and 5 s (bands at 61 k-points) on 4 vCPUs (AMD EPYC).", "r²SCAN single point with band energies, 5 runs (13 atoms, 6×6×6 k-mesh): from 5 s (bands at 148 k-points) to 9 s (bands at 320 k-points) on 16 vCPUs, summing to 35 s.", "BoltzTraP2, band interpolation and Boltzmann transport, 4 runs (13 atoms, 4 bands): from 6 s (24 irreducible k-points) to 7 s (396 irreducible k-points) on 4 vCPUs (AMD EPYC), summing to 27 s.", "Together these used 12 vCPU-minutes."]}}